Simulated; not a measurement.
{"formula": "Sr3P3O10Cl", "space_group": "Pnma", "property": "electric field gradients and quadrupole couplings", "method": {"name": "r²SCAN", "program": "dft", "known_error": "In our tests on 74 crystals, 83 quadrupole couplings of various elements lay typically 10% from the measured ones, and within 25% four times in five, though small ones can be far off."}, "notes": ["The gradients are for atoms at rest. Vzz is the tensor's principal value of largest size. A coupling is the size of eQVzz/h, for the isotope's tabulated quadrupole moment Q (Stone, IAEA, INDC(NDS)-0833, 2021). A site's number counts its element's sites in the structure's order.", "The remaining notes are on the crystal's structure and ground state.", "The gap in r²SCAN is typically 20 to 30% too narrow, by our tests."], "structure": {"cell": {"a": 10.613, "b": 10.75, "c": 8.77}, "sites": [["Sr", "4c", 0.236, 0.25, 0.1175], ["Sr", "8d", 0.0031, 0.0331, 0.7652], ["P", "4c", 0.239, 0.25, 0.6884], ["P", "8d", 0.2257, 0.0261, 0.4719], ["O", "4c", 0.1605, 0.25, 0.8304], ["O", "4c", 0.3791, 0.25, 0.7006], ["O", "8d", 0.1276, 0.5719, 0.5112], ["O", "8d", 0.14, 0.0119, 0.007], ["O", "8d", 0.1863, 0.1357, 0.5928], ["O", "8d", 0.2076, 0.0751, 0.3124], ["Cl", "4c", 0.4666, 0.25, 0.3157]], "relaxed_in": "r²SCAN", "starting_structure": "a measured one from the Crystallography Open Database"}, "values": {"sites": {"Sr1": {"Vzz_1e21_V_per_m2": 2.77, "asymmetry": 0.34, "isotope": "87Sr", "quadrupole_coupling_size_MHz": 20.4, "highest_NQR_line_MHz": 3.37}, "Sr2": {"Vzz_1e21_V_per_m2": 3.56, "asymmetry": 0.31, "isotope": "87Sr", "quadrupole_coupling_size_MHz": 26.3, "highest_NQR_line_MHz": 4.34}, "P1": {"Vzz_1e21_V_per_m2": -7.21, "asymmetry": 0.6}, "P2": {"Vzz_1e21_V_per_m2": 7.82, "asymmetry": 0.03}, "O1": {"Vzz_1e21_V_per_m2": 7.65, "asymmetry": 0.04, "isotope": "17O", "quadrupole_coupling_size_MHz": 4.74, "highest_NQR_line_MHz": 1.42}, "O2": {"Vzz_1e21_V_per_m2": 7.74, "asymmetry": 0.42, "isotope": "17O", "quadrupole_coupling_size_MHz": 4.79, "highest_NQR_line_MHz": 1.39}, "O3": {"Vzz_1e21_V_per_m2": 7.55, "asymmetry": 0.06, "isotope": "17O", "quadrupole_coupling_size_MHz": 4.67, "highest_NQR_line_MHz": 1.4}, "O4": {"Vzz_1e21_V_per_m2": 8.09, "asymmetry": 0.15, "isotope": "17O", "quadrupole_coupling_size_MHz": 5.01, "highest_NQR_line_MHz": 1.5}, "O5": {"Vzz_1e21_V_per_m2": 13.3, "asymmetry": 0.33, "isotope": "17O", "quadrupole_coupling_size_MHz": 8.21, "highest_NQR_line_MHz": 2.41}, "O6": {"Vzz_1e21_V_per_m2": 7.61, "asymmetry": 0.15, "isotope": "17O", "quadrupole_coupling_size_MHz": 4.71, "highest_NQR_line_MHz": 1.41}, "Cl": {"Vzz_1e21_V_per_m2": -3.68, "asymmetry": 0.26, "Vzz_axis": "at 74° to its shortest bond (to Sr)", "isotope": "35Cl", "quadrupole_coupling_size_MHz": 7.26, "highest_NQR_line_MHz": 3.67}}}, "ground_state": {"method": "r²SCAN", "program": "dft", "energy_above_hull_meV_per_atom": 1, "magnetic_order": "none"}, "notes_on_the_results": {"notes": ["By Löwdin's projections, Cl's p orbital along the axis of Vzz holds 1.88 electrons, and the two across it 1.81 each on average. These counts move charge from anions to cations, so they compare only between sites with like neighbours, and to about 0.03 electron. In our tests an imbalance of under 0.2 electron followed the gradient poorly."]}, "run_times": {"this_property": ["r²SCAN single point with electric field gradients (68 atoms, 54 k-points): 22 s on 16 vCPUs (AMD EPYC).", "r²SCAN single point (68 atoms, 54 k-points): 57 s on 16 vCPUs (AMD EPYC).", "Together these used 21 vCPU-minutes."]}}